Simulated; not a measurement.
{"formula": "SrPt4Ge2", "space_group": "P4_2/mnm", "property": "relaxed structure and formation energy", "method": {"name": "r²SCAN", "program": "our DFT code", "known_error": "On alloys and other crystals with few anions or none in our tests, it missed measured formation enthalpies by 0.05 eV per atom and volumes by 1.5% on average. Its competing phases and elements may have used any of our builds. Put on one zero, their energies agreed within 0.13 meV per atom in nine of ten, but about one magnetic run in fifty ended in another state."}, "notes": ["A learned potential took the relaxation's first steps, and DFT finished it. No distortion of lower symmetry was looked for, except any that an order of spins or orbitals brings, so the crystal may be unstable against one.", "The values with spin–orbit coupling rest on a further run, with no atom moved. All the others leave it out. In our tests on six compounds, our DFT code and VASP differed by 0.01 eV per atom on average in the coupling's effect on the formation energy.", "The hull is built from a list of measured and predicted phases of these elements, in the same method. Most of those were relaxed by a learned potential and then loosely by DFT, which in a few left the potential's cell as it was.", "In our tests the cohesive energies of 22 transition metals missed by 0.4 eV per atom on average, and a compound carries its elements' errors in proportion.", "The states at the Fermi level are averaged over about 0.1 eV.", "The formation energy is relative to fcc Sr (ferromagnetic in r²SCAN, unlike the real metal; the moments lower that metal by about 8 meV per Sr atom), fcc Pt and diamond Ge.", "Our list of phases has no other structure of this formula, so none was compared."], "structure": {"cell": {"a": 7.936, "c": 3.946}, "sites": [["Sr", "2a", 0, 0, 0], ["Pt", "8i", 0.1695, 0.5796, 0], ["Ge", "4f", 0.2748, 0.2748, 0]], "relaxed_in": "r²SCAN", "before_relaxation": {"source": "a calculated one from the Alexandria database", "space_group": "P4_2/mnm", "cell": {"a": 7.972, "c": 4.008}, "sites": [["Sr", "2a", 0, 0, 0], ["Pt", "8i", 0.1684, 0.5809, 0], ["Ge", "4f", 0.2753, 0.2753, 0]]}}, "values": {"formation_energy_eV_per_atom": -0.704, "energy_above_hull_meV_per_atom": 23, "cohesive_energy_eV_per_atom": 5.31, "band_gap_eV": 0.0, "states_at_fermi_level_per_eV_per_atom": 0.41, "unenhanced_sommerfeld_coefficient_mJ_per_K2_per_mol_of_atoms": 0.96, "density_g_per_cm3": 13.54, "volume_Å3_per_atom": 17.75, "magnetic_order": "none", "formation_energy_with_spin_orbit_eV_per_atom": -0.675, "band_gap_with_spin_orbit_eV": 0.0, "states_at_fermi_level_with_spin_orbit_per_eV_per_atom": 0.39, "dimensions_of_bonding": 3, "is_polar": false, "nearest_neighbours_Å": {"Pt–Ge": 2.55, "Sr–Ge": 3.08}, "neighbours": {"Sr": "6 Ge (2 at 3.08 and 4 at 3.21 Å) and 12 Pt (8 at 3.34 and 4 at 3.60 Å)", "Pt": "3 Ge (2 at 2.55 and 1 at 2.56 Å), 6 Pt (1 at 2.82, 4 at 2.88 and 1 at 2.97 Å) and 3 Sr (2 at 3.34 and 1 at 3.60 Å)", "Ge": "6 Pt (4 at 2.55 and 2 at 2.56 Å) and 3 Sr (1 at 3.08 and 2 at 3.21 Å)"}, "shortest_distances_of_other_pairs_Å": {"Sr–Sr": 3.95, "Ge–Ge": 3.95}, "lowest_mixture_of_other_formulas": [{"formula": "SrPt5Ge3", "space_group": "Pnma", "share_of_atoms": 0.643, "formation_energy_eV_per_atom": -0.673, "structure_is_by_analogy": true}, {"formula": "SrPt3Ge", "space_group": "Cmcm", "share_of_atoms": 0.357, "formation_energy_eV_per_atom": -0.825, "structure_is_by_analogy": true}], "energy_above_that_mixture_meV_per_atom": 23}, "notes_on_the_results": {"notes": ["The relaxed crystal is itself among the listed phases, one from Alexandria.", "No lower state came from starting with parallel spins."]}, "run_times": {"relaxation_and_ground_state": ["The learned potential PET-MAD, first guess at the structure, which DFT may not use (14 atoms): 12 s on 4 vCPUs (Intel Xeon).", "Our DFT code, r²SCAN single point, 5 runs (14 atoms): from 13 s (160 k-points, light settings) to 25 s (350 k-points) on 4 vCPUs (AMD EPYC), summing to 99 s.", "Our DFT code, r²SCAN relaxation (14 atoms, 160 k-points, 6 steps): 7 s on 16 vCPUs (AMD EPYC).", "Our DFT code, r²SCAN single point with band energies (14 atoms, 180 k-points, bands at 109 k-points): 15 s on 16 vCPUs (AMD EPYC).", "Our DFT code, r²SCAN single point with density of states (14 atoms, 108 k-points, 864-point k-mesh for the density of states): 12 s on 16 vCPUs (AMD EPYC).", "Our DFT code, r²SCAN+SOC single point with density of states (14 atoms, 108 k-points, 864-point k-mesh for the density of states): 50 s on 16 vCPUs (AMD EPYC).", "Together these used 30 vCPU-minutes."]}}